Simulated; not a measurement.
{"formula": "U4Re7Si6", "space_group": "Im-3m", "property": "magnetic ordering temperature, exchange couplings and magnons", "method": {"name": "r²SCAN linear response, with a classical Monte Carlo", "program": "The DFT code and UppASD 6.0.2"}, "notes": ["The spins are turned slightly, with all the electrons free to relax, and the energy is mapped on E = −Σ J e·e over pairs of unit vectors, so a positive J favours parallel spins.", "The response is on a k-mesh of 343 points, with 182 empty bands and a smearing of 0.1 eV.", "The Curie–Weiss temperature is much rougher than an ordering temperature, and can have the wrong sign where couplings compete.", "An element's sites are numbered as they come in the structure.", "The remaining notes are on the crystal's structure and ground state.", "A partly filled 5f shell has several states in r²SCAN, and a calculation can end in one that is up to 0.1 eV per atom above the lowest, with another gap and another ranking of the magnetic orders. In our tests, r²SCAN's volumes for metals with moments on uranium ran from 4% too small to 7% too large.", "DFT can miss strong correlation in the 5f bands of uranium, so the real states at the Fermi level may be quite different.", "r²SCAN can give a metal moments that are too large, or that the real one lacks, and can choose the wrong order."], "caution": "Some of these results are doubtful; see the notes after them.", "structure": {"cell": {"a": 8.224}, "sites": [["U", "8c", 0.25, 0.25, 0.25], ["Re", "2a", 0, 0, 0], ["Re", "12d", 0.25, 0, 0.5], ["Si", "12e", 0.3115, 0, 0]], "relaxed_in": "r²SCAN", "starting_structure": "a measured one from the Crystallography Open Database"}, "values": {"curie_temperature_K": null}, "ground_state": {"method": "r²SCAN", "program": "dft", "energy_above_hull_meV_per_atom": 0, "magnetic_order": "ferromagnetic"}, "notes_on_the_results": {"notes": ["Because of the f moments of U, none of the figures below is given as a value.", "In this calculation it is a metal. Its spins are U 0.59 μB, with what they induce around them. The moments on Re1 (0.11 μB) and Re2 (0.16 μB) count as induced, and not as spins. Spin–orbit coupling is left out, and the functional describes the f moments of U badly, so what follows may be far from the truth.", "The chief couplings in meV, each with the first atom's number of such neighbours: U–U +2.78 (6 at 4.11 Å), −1.21 (6 at 5.81 Å), +1.16 (6 at 5.81 Å), +1.94 (6 at 7.12 Å), +0.90 (2 at 7.12 Å), +0.72 (6 at 8.22 Å), +0.21 (12 at 10.07 Å), +0.08 (12 at 10.07 Å).", "All of one atom's couplings add up to: U +36.5 meV. The model fades them out between 7 and 14 Å, and each sum is of the faded ones, though the chief couplings are given whole.", "In the model this order is stable against every small turn, so no spiral, canting or other order lies lower.", "In a classical Monte Carlo (UppASD) it orders at 123 K, against 141 K in mean field. Moments this small change their size as they turn, which the model leaves out, so the temperatures may be wrong by a factor of two or more. The Curie–Weiss temperature is +141 K.", "Magnons, by UppASD's linear spin-wave theory without anisotropy: their band is 208 meV wide, and the stiffness D of ħω = Dq² is 841 meV Å². That is an exchange stiffness A of 2.9 pJ/m. The higher magnons would be broadened by the electrons' spin flips.", "The remaining notes are on the crystal's structure and ground state.", "The ground state's moments on uranium are the spins alone, without the orbital moments that spin–orbit coupling brings. The real moments on uranium, and their order, may be quite different, and in many such metals they vanish.", "Spin–orbit coupling takes the ground state's density of states at the Fermi level from 0.51 to 0.61 per eV per atom.", "Spin–orbit coupling takes the ground state's largest spin moment from 0.75 to 0.51 μB."]}, "run_times": {"this_property": ["r²SCAN single point (17 atoms, 4×4×4 k-mesh, spin-polarised, light settings): 34 s on 4 vCPUs (AMD EPYC).", "r²SCAN single point with exchange couplings (17 atoms, 7×7×7 k-mesh, spin-polarised): 11 min on 16 vCPUs (AMD EPYC).", "UppASD, classical Heisenberg Monte Carlo temperature scan with the model's ground state and spin waves (4 spins and 340 couplings per cell, supercells of some thousands of spins): 25 s on 16 vCPUs (AMD EPYC).", "Together these used 3.0 vCPU-hours."]}}